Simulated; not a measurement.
{"formula": "Sr2RuO4", "space_group": "I4/mmm", "property": "sound speeds, the Debye temperature, and rough estimates of the thermal conductivity", "method": {"name": "Christoffel's equation for sound, starting from the crystal as relaxed in r²SCAN", "program": "dft", "run_in": "r²SCAN", "by_quantity": ["Debye temperature, longitudinal speed of sound, transverse speed of sound: r²SCAN, from the elastic constants"], "in_general": "The elastic constants, from strained cells in the ground state's own method, give the speeds and the Debye temperature. Cahill's model gives the conductivity of a glass, and Slack's formula a rough one for the crystal, with no scattering calculated and the anharmonicity guessed from Poisson's ratio. In our test on 51 measured crystals, with r²SCAN's elastic constants, Slack's was typically off by a factor of 2.6, either way. The ground state's own program gives the stresses. Our own scripts fit the elastic constants to them, and apply the published formulas.", "caveats": ["The ground state's runs didn't search the filling of the open d or f shell, so a state of lower energy, perhaps with a gap, may have been missed."]}, "values": {"longitudinal_sound_speed_of_a_polycrystal_in_km/s": 6.53, "shear_sound_speed_of_a_polycrystal_in_km/s": 3.64, "Debye_mean_of_the_sound_speeds_in_km/s": 4.02, "highest_sound_speed_in_any_direction_in_km/s": 7.3, "lowest_sound_speed_in_any_direction_in_km/s": 3.14, "acoustic_impedance_of_a_polycrystal_in_MRayl": 38.4, "Debye_temperature_from_the_elastic_constants_in_K": 500, "least_lattice_thermal_conductivity_at_300_K_by_Cahill's_model_in_W/(m_K)": 1.12, "lattice_thermal_conductivity_at_300_K_by_Slack's_formula_in_W/(m_K)": null}, "structure": {"cell": {"a": 3.89, "c": 12.691}, "sites": [["Sr", "4e", 0, 0, 0.3538], ["Ru", "2a", 0, 0, 0], ["O", "4c", 0, 0.5, 0], ["O", "4e", 0, 0, 0.1618]], "relaxed_in": "r²SCAN", "starting_structure": "a measured one from the Crystallography Open Database"}, "notes_on_the_results": {"notes": ["Sound, from the elastic constants by the DFT code's r²SCAN: in a polycrystal 6.53 km/s lengthwise and 3.64 in shear, from a bulk modulus of 147 GPa, a shear modulus of 78.1 GPa and a density of 5.88 g/cm³. Its acoustic impedance is 38.4 MRayl.", "The three waves' speeds in km/s are 7.30, 3.31 and 3.14 along a; 6.54, 3.31 and 3.31 along c. Over all directions they range from 3.14 to 7.30.", "Debye temperature: 500 K, from a mean speed of 4.02 km/s, which is over the single crystal's directions and weights the slowest waves most.", "Cahill's model gives 1.12 W/(m K) at 300 K for the conductivity that its lattice would have as a glass, which is roughly the least that it could have.", "In r²SCAN it is a metal, whose electrons carry and scatter heat, so Slack's estimate is left out."]}, "run_times": {"this_calculation": ["r²SCAN relaxation in a fixed cell for the elastic constants, 5 runs (7 atoms, 17×17×17 k-mesh, spin-polarised, 5 steps): 1.7 to 5.2 min each on 16 vCPUs (AMD EPYC), summing to 17 min."]}}